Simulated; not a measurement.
{"reaction": "[MoO₂(C₂O₄)(H₂O)₂] + C₂H₂O₄ ⇌ [MoO₂(C₂HO₄)₂(H₂O)] + H₂O", "what": "Exchange of hydroxide, oxide or water for C₂H₂O₄, to give Mo(VI) with 2 × oxalate, at a net charge of 0", "ligand": {"name": "oxalate", "as_a_neutral_molecule": "C₂H₂O₄", "SMILES_without_its_movable_protons,_and_with_its_donors_numbered": "[O-:1]C(=[O:2])C([O-:3])=[O:4]"}, "about": "An equilibrium in water at 25 °C and infinite dilution, of the sort that decides what wet etches, cleans and polishes dissolve and keep in solution. A complex here has one central atom, and is given in its lowest form found, with whatever number of bound waters that has. Ions and ligands are crossed to fill series, so many of these species would really precipitate, polymerise or react further, or form too slowly to be seen, and none of that is considered.", "series": ["Exchange of hydroxide, oxide or water for C₂H₂O₄, to give M(VI) with 2 × oxalate, at a net charge of 0", "Exchange of hydroxide, oxide or water for L, with a charge of 0, to give Mo(VI) with 2 × L, at a net charge of 0", "Exchange of hydroxide, oxide or water for C₂H₂O₄, to give Mo(VI) with n × oxalate, at a net charge of 0", "Exchange of hydroxide, oxide or water for C₂H₂O₄, to give Mo(VI) with 2 × oxalate, at a net charge of q"], "method": {"solvent": "There are two models of the water, both inside a continuum. The fuller one gives each solute 12 explicit outer waters, beyond any that are bound to its centre. The other has no outer waters. The continuum has no hydrogen bonds, and hydrates small or highly charged ions too weakly, so without outer waters a reaction that neutralises charge is often too favourable by many powers of ten.", "structures": "The learned potential OrbMol-v2, with a cheap continuum and corrections from DFT, searched the number of bound waters, the donors, the protons' places, the shape and the conformation. The lowest forms were then relaxed in B3LYP-D4 by PySCF, in C-PCM water with SMD's radii, with def2-SVP on H to F, def2-TZVP on heavier atoms (less the main groups' f functions), and diffuse functions on N, chalcogens and halogens. They were ranked by their free energy in ωB97M-V, the main method, less 8 kJ/mol for each bound water, which is our estimate of its gain from outer waters. The lowest was given outer waters, as were any close second and any likely form with one or two more bound waters, which may last only among outer ones. The lowest of those was then taken, by that method and the potential's vibrations, or by DFT's own where those were in doubt. It's used in every method. The model with no outer waters uses the form from which that cluster was begun, which needn't be its own lowest. Except under its clusters, a species is described below as it is with no outer waters.", "outer_waters": "The learned potential searched about 250 arrangements of the outer waters on that form, and B3LYP-D4 relaxed the whole of the likeliest cluster in which the solute keeps its protons and ligands. Its vibrations are from one-sided differences of DFT's forces, less the potential's estimate of their anharmonic error. A solute X has the chemical potential of X(H₂O)₁₂, less that of (H₂O)₁₂ at a twelfth of the liquid's concentration. One minimum so stands for the liquid's many arrangements. Bound waters may come off as it relaxes, which leaves more than 12 outer ones, and those further ones are subtracted at water's own chemical potential. The solute's conformation isn't searched again among the waters, so it may keep an inner hydrogen bond that they would really open. A free ligand, or an ion with only water's ligands, usually has the mean of two or three independent searches. Any CCSD(T) value with outer waters is ωB97M-V's, plus what CCSD(T) changes in the reaction without them, in which each proton is for this counted as H₃O⁺ less H₂O. There is none if a species has another form among the waters.", "free_energies": "All methods share the terms for nuclear motion: a rigid rotor with B3LYP-D4's unscaled harmonic vibrations, from differences of its forces, with Grimme's free-rotor entropy for modes under about 100 cm⁻¹. Small imaginary wavenumbers, which waters' nearly free turns often give, count as real. The terms include the spin's multiplicity and the symmetry number, which for a complex and its clusters is that of its donors on the nearest ideal polyhedron, halved if it's chiral and its ligand isn't. A linear complex has the whole molecule's, if that is larger. Other forms, conformers and orbital degeneracy aren't counted. Solutes are at 1 mol/L, and water is the pure liquid.", "stand_ins": "So it searched again, with a closed-shell element standing in for the centre, for the outer waters of [MoO₂(C₂O₄)(H₂O)₂], and for the outer waters of [MoO₂(C₂HO₄)₂(H₂O)]. DFT relaxed both results with the real element, and the second was taken if it was clearly lower or a new form.", "energies": "Final energies are single points by PySCF, in the def2-TZVPD basis with density fitting, in SMD's continuum of water at 25 °C, with SMD18's radii for Br and I and at least 2 Å for each metal. Elements past Kr have def2's scalar-relativistic core potentials, and there is no other relativity, no spin–orbit coupling and no counterpoise correction. The second continuum is C-PCM, with 1.2 times the van der Waals radii (1.32 Å for H, and at least 2.4 Å for metals) and no surface tensions. The values in a vacuum are on the same structures. There most ions with two or more negative charges don't bind their last electrons, which only the basis holds in. CCSD(T) is a composite estimate of its basis limit in a vacuum, with ωB97M-V's solvation energy added: Hartree–Fock in quadruple zeta, MP2's correlation extrapolated from triple and quadruple zeta (both by PySCF), and Psi4's DLPNO-CCSD(T) less its local MP2 in triple zeta, with its normal cut-offs, but for a tight one on pairs and looser ones on triples. The bases are jun-cc-pV(n+d)Z for H, B to F and Al to Cl, cc-pwCVnZ for the d block, and aug-cc-pwCVnZ less its highest diffuse shell for the heavier p block, with core potentials from Cu on. The d block's outer cores and the heavier p block's d shells are correlated, and other cores are frozen. On 14 small reactions of ours, the local approximation was 0.014 eV (0.6% of their mean size) from canonical CCSD(T) on average, and at most 0.04 eV (3%), and bound every complex a little too weakly. The local approximation can err more for a metal's oxo ions than for other species. On seven such reactions it was within 0.04 eV of canonical CCSD(T) for four, and off by 1.0, 2.2 and 2.3 powers of ten for the rest, the last being for HMnO₄'s pKa with no outer waters, which it puts at −2.0 against the canonical −4.3 (about 50% off).", "water": "With outer waters, a water molecule's chemical potential is the step from (H₂O)₁₂ to (H₂O)₁₃, by the means of about 16 searches of each. Without them, it's that of one molecule in the continuum, at 55.34 mol/L.", "properties": "Charges, spins and Wiberg's bond orders are of ωB97M-V's orbitals in SMD, in intrinsic atomic orbitals that are built on the free atoms' Hartree–Fock orbitals. The frontier levels are that calculation's too, where the lowest empty one is often a diffuse state, and the dipole is about the centre of mass.", "tests": "Of 464 species that were searched again with twice the starts, 13 came out over 14 kJ/mol lower with outer waters, which is 2.5 powers of ten in a constant, and 13 as much higher. The largest fall was 25 kJ/mol. Of 925 searches of outer waters on ions that had several, 1 ended over 25 kJ/mol above their middle one, or the lower of two. Such a stray is left out, but wouldn't be noticed in a complex with a ligand, which nearly always has only one. In 189 reactions with no outer waters, ωB97M-V/def2-QZVPPD was 2.9 kJ/mol from the main method on average (4.2% of their free energies' mean size). In 189 reactions with no outer waters, ωB97M-V by Psi4 was 0.9 kJ/mol from the main method on average (1.3% of their free energies' mean size).", "runs": "The runs below include those on rival forms, whose warnings needn't apply to the forms that are used."}, "results": [{"model": "with 12 outer waters", "equation": "[MoO₂(C₂O₄)(H₂O)₂] + C₂H₂O₄ ⇌ [MoO₂(C₂HO₄)₂(H₂O)] + H₂O", "known_error": "We found too few measured constants of this sort to check it. As a rough guide, this is the check of our binding constants.", "scatter": "Independent searches of one solute's outer waters scatter by about 6 kJ/mol, which here is a standard deviation of about 1.5 in the value.", "log₁₀ K of exchange": {"ωB97M-V": -3.7, "PBE0-D3(BJ)": -5.1, "r²SCAN-D4": -5.0, "CCSD(T)": -3.9}, "agreement": "The 4 methods agree in sign, and span 1.4, or 38% of ωB97M-V's value. They share the structures and the model of the water, whose errors aren't in that spread."}, {"model": "with no outer waters", "equation": "[MoO₂(C₂O₄)(H₂O)₂] + C₂H₂O₄ ⇌ [MoO₂(C₂HO₄)₂(H₂O)] + H₂O", "known_error": "We found too few measured constants of this sort to check it. As a rough guide, this is the check of our binding constants.", "log₁₀ K of exchange": {"ωB97M-V": -1.7, "PBE0-D3(BJ)": -1.4, "r²SCAN-D4": -1.5, "LC-ωPBE-D3(BJ)": -1.6, "CCSD(T)": -1.9}, "agreement": "The 5 methods agree in sign, and span 0.5, or 29% of ωB97M-V's value. They share the structures and the model of the water, whose errors aren't in that spread.", "in_another_continuum": {"ωB97M-V in C-PCM": 0.0}}], "free_energy's_parts_kJ_per_mol": {"ωB97M-V energy in a vacuum": -127.7, "ωB97M-V SMD solvation": 117.2, "B3LYP-D4 nuclear motion, with spin and symmetry": 20.0, "total with no outer waters": 9.5, "ωB97M-V change to the model with outer waters": 11.4, "total with 12 outer waters": 20.9}, "species": [{"species": "[MoO₂(C₂O₄)(H₂O)₂]", "spin": "singlet", "coordination_number": 6, "shape": "distorted octahedral", "opposite_each_other": ["H₂O and O", "H₂O and carboxyl O of C₂O₄", "O and carboxyl O of C₂O₄"], "bonds_to_the_centre": [{"donor": "carboxyl O of C₂O₄", "B3LYP-D4_lengths_Å": [1.998, 2.127], "ωB97M-V_bond_orders": [0.57, 0.37]}, {"donor": "O", "B3LYP-D4_lengths_Å": [1.687, 1.698], "ωB97M-V_bond_orders": [1.85, 1.81]}, {"donor": "H₂O", "B3LYP-D4_lengths_Å": [2.129, 2.296], "ωB97M-V_bond_orders": [0.35, 0.21]}], "ωB97M-V_charges_e": {"Mo": 1.89, "C₂O₄": -1.25, "H₂O, on average": 0.2, "O, on average": -0.52}, "most_positive_proton": {"on": "O", "ωB97M-V_charge_e": 0.463, "B3LYP-D4_bond_length_Å": 0.975}, "ωB97M-V_levels_eV": {"highest filled": -10.414, "lowest empty": -0.909}, "ωB97M-V_dipole_D": 17.68, "ωB97M-V_SMD_solvation_energy_kJ_per_mol": -206.9, "CCSD_T1_diagnostic": 0.0225, "B3LYP-D4_zero_point_energy_kJ_per_mol": 217.8, "symmetry_number": 0.5, "searched": {"relaxations by the learned potential": 660, "constitutions ranked by DFT": 85, "forms that DFT began to relax": 12}, "other_forms": [{"form": "[MoO₂(C₂HO₄)(OH)(H₂O)]", "spin": "singlet", "shape": "octahedral", "donors": {"carboxyl O of C₂HO₄": 2, "O": 2, "H₂O": 1, "OH": 1}, "the_ligands'_movable_protons_are_on": {"carboxyl O": 1}, "free_energy_above_it_with_no_outer_waters_kJ_per_mol": {"ωB97M-V": -8.0, "PBE0-D3(BJ)": -8.6, "r²SCAN-D4": -9.4, "LC-ωPBE-D3(BJ)": -7.3}}, {"form": "[MoO₂(C₂HO₄)(OH)(H₂O)₂]", "spin": "singlet", "shape": "octahedral", "donors": {"carboxyl O of C₂HO₄": 1, "O": 2, "H₂O": 2, "OH": 1}, "the_ligands'_movable_protons_are_on": {"carboxyl O": 1}, "free_energy_above_it_with_no_outer_waters_kJ_per_mol": {"ωB97M-V": 12.6, "PBE0-D3(BJ)": 13.4, "r²SCAN-D4": 11.8, "LC-ωPBE-D3(BJ)": 14.7}}], "forms_compared_with_outer_waters": {"about": "Each is from its own search, and as DFT left it. Their free energies are by ωB97M-V and the learned potential's vibrations, and are unsure by about 10 kJ/mol. ", "forms": [{"form": "[MoO₂(C₂O₄)(H₂O)₂]", "spin": "singlet", "shape": "octahedral", "donors": {"carboxyl O of C₂O₄": 2, "H₂O": 2, "O": 2}, "free_energy_kJ_per_mol": 0}, {"form": "[MoO₂(C₂HO₄)(OH)(H₂O)₂]", "spin": "singlet", "shape": "octahedral", "donors": {"carboxyl O of C₂HO₄": 1, "O": 2, "H₂O": 2, "OH": 1}, "the_ligands'_movable_protons_are_on": {"carboxyl O": 1}, "free_energy_kJ_per_mol": 6}, {"form": "[MoO₂(C₂HO₄)(OH)(H₂O)]", "spin": "singlet", "shape": "octahedral", "donors": {"carboxyl O of C₂HO₄": 2, "O": 2, "H₂O": 1, "OH": 1}, "the_ligands'_movable_protons_are_on": {"carboxyl O": 1}, "free_energy_kJ_per_mol": 15}]}, "its_clusters_with_outer_waters": [{"hydrogen_bonds_given_to_the_outer_waters": 4, "hydrogen_bonds_taken_from_them": 5, "ωB97M-V_charge_on_them_e": 0.32, "B3LYP-D4_bonds_to_the_centre_Å": {"carboxyl O of C₂O₄": [2.03, 2.149], "O": [1.699, 1.707], "H₂O": [2.044, 2.2]}, "ωB97M-V_chemical_potential_less_that_with_no_outer_waters_kJ_per_mol": -24.2}]}, {"species": "C₂H₂O₄", "spin": "singlet", "the_ligands'_movable_protons_are_on": {"carboxyl O": 2}, "most_positive_proton": {"on": "O", "ωB97M-V_charge_e": 0.444, "B3LYP-D4_bond_length_Å": 0.978}, "ωB97M-V_most_negative_donor's_charge_e": -0.55, "ωB97M-V_levels_eV": {"highest filled": -10.83, "lowest empty": 0.26}, "ωB97M-V_dipole_D": 4.28, "ωB97M-V_SMD_solvation_energy_kJ_per_mol": -45.9, "CCSD_T1_diagnostic": 0.0162, "B3LYP-D4_zero_point_energy_kJ_per_mol": 126.8, "symmetry_number": 1, "searched": {"relaxations by the learned potential": 176, "constitutions ranked by DFT": 1, "forms that DFT began to relax": 4}, "its_clusters_with_outer_waters": [{"hydrogen_bonds_given_to_the_outer_waters": 2, "hydrogen_bonds_taken_from_them": 3, "ωB97M-V_charge_on_them_e": 0.19, "ωB97M-V_chemical_potential_less_that_with_no_outer_waters_kJ_per_mol": -1.9}, {"hydrogen_bonds_given_to_the_outer_waters": 2, "hydrogen_bonds_taken_from_them": 2, "ωB97M-V_charge_on_them_e": 0.16, "ωB97M-V_chemical_potential_less_that_with_no_outer_waters_kJ_per_mol": -6.9}, {"hydrogen_bonds_given_to_the_outer_waters": 2, "hydrogen_bonds_taken_from_them": 4, "ωB97M-V_charge_on_them_e": 0.23, "ωB97M-V_chemical_potential_less_that_with_no_outer_waters_kJ_per_mol": -8.8}]}, {"species": "[MoO₂(C₂HO₄)₂(H₂O)]", "spin": "singlet", "coordination_number": 6, "shape": "distorted octahedral", "opposite_each_other": ["H₂O and O", "O and carboxyl O of C₂HO₄", "carboxyl O of C₂HO₄ and carboxyl O of C₂HO₄"], "bonds_to_the_centre": [{"donor": "carboxyl O of C₂HO₄", "B3LYP-D4_lengths_Å": [1.994, 2.028, 2.33], "ωB97M-V_bond_orders": [0.53, 0.51, 0.2]}, {"donor": "O", "B3LYP-D4_lengths_Å": [1.686, 1.688], "ωB97M-V_bond_orders": [1.85, 1.85]}, {"donor": "H₂O", "B3LYP-D4_lengths_Å": [2.299], "ωB97M-V_bond_orders": [0.21]}], "ωB97M-V_charges_e": {"Mo": 1.88, "C₂HO₄, on average": -0.48, "O, on average": -0.51, "H₂O": 0.1}, "the_ligands'_movable_protons_are_on": {"carboxyl O": 2}, "most_positive_proton": {"on": "O", "ωB97M-V_charge_e": 0.458, "B3LYP-D4_bond_length_Å": 0.981}, "ωB97M-V_levels_eV": {"highest filled": -10.839, "lowest empty": -0.86}, "ωB97M-V_dipole_D": 9.52, "ωB97M-V_SMD_solvation_energy_kJ_per_mol": -104.8, "CCSD_T1_diagnostic": 0.0213, "B3LYP-D4_zero_point_energy_kJ_per_mol": 284.4, "symmetry_number": 0.5, "searched": {"relaxations by the learned potential": 924, "constitutions ranked by DFT": 91, "forms that DFT began to relax": 17}, "other_forms": [{"form": "[MoO₂(C₂HO₄)₂]", "spin": "singlet", "shape": "octahedral", "donors": {"carboxyl O of C₂HO₄": 4, "O": 2}, "the_ligands'_movable_protons_are_on": {"carboxyl O": 2}, "free_energy_above_it_with_no_outer_waters_kJ_per_mol": {"ωB97M-V": -11.4, "PBE0-D3(BJ)": -11.2, "r²SCAN-D4": -9.8, "LC-ωPBE-D3(BJ)": -12.8}}, {"form": "[MoO₂(C₂HO₄)₂(H₂O)₂]", "spin": "singlet", "shape": "octahedral", "donors": {"carboxyl O of C₂HO₄": 2, "H₂O": 2, "O": 2}, "the_ligands'_movable_protons_are_on": {"carboxyl O": 2}, "free_energy_above_it_with_no_outer_waters_kJ_per_mol": {"ωB97M-V": 15.0, "PBE0-D3(BJ)": 17.7, "r²SCAN-D4": 16.9, "LC-ωPBE-D3(BJ)": 17.1}}], "B3LYP-D4_atoms_Å": "Mo 0.000 0.000 0.000; O -0.429 2.234 -0.504; C -1.527 2.402 -1.027; O -1.973 3.567 -1.368; C -2.402 1.157 -1.292; O -1.821 0.068 -0.890; O -3.489 1.253 -1.821; O 1.459 0.791 1.105; C 1.638 1.583 2.109; O 0.778 2.143 2.774; C 3.133 1.811 2.458; O 4.037 1.290 1.851; O 3.324 2.627 3.478; O 0.923 -0.173 -1.403; O -1.316 0.845 1.685; O -0.144 -1.557 0.629; H -2.864 3.499 -1.775; H 2.464 2.941 3.829; H -0.783 1.429 2.276; H -1.701 0.155 2.251", "forms_compared_with_outer_waters": {"about": "Each is from its own search, and as DFT left it. Their free energies are by ωB97M-V and B3LYP-D4's vibrations, since the learned potential's were in doubt here.", "forms": [{"form": "[MoO₂(C₂HO₄)₂(H₂O)]", "spin": "singlet", "shape": "octahedral", "donors": {"carboxyl O of C₂HO₄": 3, "O": 2, "H₂O": 1}, "the_ligands'_movable_protons_are_on": {"carboxyl O": 2}, "free_energy_kJ_per_mol": 0}, {"form": "[MoO₂(C₂HO₄)₂]", "spin": "singlet", "shape": "octahedral", "donors": {"carboxyl O of C₂HO₄": 4, "O": 2}, "the_ligands'_movable_protons_are_on": {"carboxyl O": 2}, "free_energy_kJ_per_mol": 2}, {"form": "[MoO₂(C₂HO₄)₂(H₂O)₂]", "spin": "singlet", "shape": "octahedral", "donors": {"carboxyl O of C₂HO₄": 2, "H₂O": 2, "O": 2}, "the_ligands'_movable_protons_are_on": {"carboxyl O": 2}, "free_energy_kJ_per_mol": 14}]}, "its_clusters_with_outer_waters": [{"hydrogen_bonds_given_to_the_outer_waters": 4, "hydrogen_bonds_taken_from_them": 7, "ωB97M-V_charge_on_them_e": 0.34, "B3LYP-D4_bonds_to_the_centre_Å": {"carboxyl O of C₂HO₄": [1.996, 2.043, 2.258], "O": [1.696, 1.701], "H₂O": [2.175]}, "ωB97M-V_chemical_potential_less_that_with_no_outer_waters_kJ_per_mol": -27.7}], "the_first_cluster's_B3LYP-D4_atoms_Å": "Mo 0.000 0.000 0.000; O -0.376 2.051 -0.866; C -1.411 2.177 -1.535; O -1.767 3.297 -2.032; C -2.258 0.884 -1.714; O -1.723 -0.120 -1.092; O -3.289 0.848 -2.359; O 1.426 0.930 1.042; C 1.662 1.074 2.313; O 0.925 0.773 3.233; C 3.038 1.709 2.597; O 3.341 2.781 2.096; O 3.813 1.065 3.421; O 1.020 -0.330 -1.321; O -1.370 0.983 1.373; O -0.171 -1.471 0.825; H -2.671 3.330 -2.592; H 3.477 0.129 3.721; H -1.249 1.937 1.665; H -1.746 0.451 2.146; O 2.255 4.099 -0.144; H 2.564 3.610 0.649; H 2.915 4.796 -0.277; O -0.295 5.078 0.112; H -0.770 4.760 -0.673; H 0.632 4.750 -0.006; O -0.766 -1.013 5.421; H -1.111 -1.498 6.185; H -0.170 -0.309 5.780; O -1.023 3.463 2.175; H -0.803 4.077 1.425; H -1.821 3.831 2.582; O -2.556 -2.832 1.913; H -2.090 -3.495 2.475; H -1.861 -2.515 1.310; O 3.190 -1.283 4.160; H 2.301 -1.652 3.914; H 3.232 -1.342 5.127; O 0.733 -2.349 3.554; H 0.179 -1.874 4.222; H 0.451 -1.987 2.695; O 1.077 0.918 5.995; H 1.171 1.020 5.023; H 0.739 1.771 6.307; O -3.860 3.385 -3.378; H -4.539 3.947 -2.968; H -4.157 2.465 -3.240; O -2.460 -0.426 3.286; H -1.880 -0.583 4.065; H -2.560 -1.314 2.862; O -1.044 -4.502 3.543; H -0.300 -3.856 3.565; H -0.686 -5.285 3.098; O -0.070 0.797 -3.842; H 0.336 1.662 -4.002; H 0.428 0.435 -3.088"}], "run_times": ["a search by a learned potential (OrbMol-v2, with a cheap continuum), with single points by B3LYP-D4 in C-PCM water in PySCF, 3 runs (3 to 21 atoms): 18 to 421 s each on 8 vCPUs (AMD EPYC).", "relaxation of the likeliest forms by B3LYP-D4 in C-PCM water, in PySCF, 4 runs (15 to 20 atoms): 126 to 746 s each on 8 vCPUs (AMD EPYC, Intel Xeon).", "a search by a learned potential (OrbMol-v2, with a cheap continuum), with single points and forces by B3LYP-D4 in C-PCM water in PySCF, 4 runs (21 to 26 atoms): 566 to 1,253 s each on 16 vCPUs (AMD EPYC, Intel Xeon).", "relaxation of the likeliest forms by B3LYP-D4 in C-PCM water, in PySCF, 2 runs (3 to 8 atoms): 17 to 76 s each on 4 vCPUs (AMD EPYC).", "vibrations by B3LYP-D4 in C-PCM water, in PySCF, 2 runs (3 to 8 atoms): 5 to 92 s each on 4 vCPUs (AMD EPYC).", "def2-TZVPD single points in PySCF, in four functionals in SMD water, and in ωB97M-V also in C-PCM and a vacuum, 12 runs (3 to 18 atoms): 11 to 1,106 s each on 4 vCPUs (AMD EPYC, Intel Xeon).", "vibrations by B3LYP-D4 in C-PCM water, in PySCF, 6 runs (15 to 23 atoms): 249 to 991 s each on 16 vCPUs (AMD EPYC, Intel Xeon).", "a search for forms with more bound waters by a learned potential (OrbMol-v2, with a cheap continuum), with single points by B3LYP-D4 in C-PCM water in PySCF, 2 runs (18 to 23 atoms): 59 to 107 s each on 8 vCPUs (AMD EPYC).", "a search of outer waters by a learned potential (OrbMol-v2, with a cheap continuum), 9 runs (44 to 59 atoms): 594 to 1,366 s each on 32 vCPUs (AMD EPYC, Intel Xeon).", "relaxation with outer waters by B3LYP-D4 in C-PCM water, in PySCF, 11 runs (44 to 54 atoms): 292 to 2,491 s each on 16 vCPUs (AMD EPYC, Intel Xeon).", "a search of outer waters by a learned potential (OrbMol-v2, with a cheap continuum), with a closed-shell stand-in for the centre, 6 runs (51 to 59 atoms): 969 to 1,925 s each on 32 vCPUs (AMD EPYC, Intel Xeon).", "def2-TZVPD single points in PySCF, in three functionals in SMD water, 6 runs (51 to 59 atoms): 748 to 1,639 s each on 32 vCPUs (AMD EPYC, Intel Xeon).", "vibrations with outer waters by B3LYP-D4 in C-PCM water, in PySCF, 15 runs (44 to 59 atoms): 1,257 to 3,994 s each on 32 vCPUs (AMD EPYC, Intel Xeon).", "def2-TZVPD single points in PySCF, in three functionals in SMD water, 3 runs (44 atoms): 649 to 722 s each on 16 vCPUs (AMD EPYC, Intel Xeon).", "a search by a learned potential (OrbMol-v2, with a cheap continuum), with single points by B3LYP-D4 in C-PCM water in PySCF (26 atoms): 813 s on 16 vCPUs (Intel Xeon).", "relaxation of the likeliest forms by B3LYP-D4 in C-PCM water, in PySCF, 2 runs (23 atoms): 331 to 765 s each on 16 vCPUs (AMD EPYC).", "def2-TZVPD single points in PySCF, in four functionals in SMD water, and in ωB97M-V also in C-PCM and a vacuum, 8 runs (20 to 23 atoms): 798 to 1,043 s each on 8 vCPUs (AMD EPYC, Intel Xeon).", "relaxation with outer waters by B3LYP-D4 in C-PCM water, in PySCF, 4 runs (56 to 59 atoms): 1,333 to 4,145 s each on 32 vCPUs (AMD EPYC, Intel Xeon)."]}